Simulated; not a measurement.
{"formula": "Ba3WO6", "space_group": "P2_1/c", "property": "dielectric response", "method": {"name": "r²SCAN perturbation theory, at 0 K", "program": "dft", "known_error": "In our tests against measurements, in r²SCAN, electronic permittivities under 5, in transition metals' compounds, were typically 10% off (4 crystals), and static ones from 20 to 40 were 16% off (20, mostly measured at room temperature)."}, "notes": ["The indices and the reflectance, at normal incidence, hold well below the gap and above the vibrations, and the polarisability is by Clausius and Mossotti's relation. A single permittivity is a mean over directions, and the single index and the reflectance follow from the mean electronic permittivity. The principal indices are listed lowest first, and the birefringence is their spread.", "Tensors have x along a and y in the plane of a and b, and a Born tensor is that of the atom at its site's listed position, with a row for each direction of the field. An element's sites are numbered in the structure's order.", "The listed frequencies are harmonic, at Γ and transverse, with each degenerate set given once. Stability away from Γ wasn't calculated.", "The values leave out spin–orbit coupling.", "The remaining notes are on the crystal's structure and ground state.", "In a wide-gap oxide of Ti, V, Nb, Ta, Mo or W, the gap in r²SCAN is typically 0 to 15% below the measured edge of absorption, by our tests."], "caution": "Some of these results are doubtful; see the notes after them.", "structure": {"cell": {"a": 6.153, "b": 6.293, "c": 10.643, "beta": 124.6}, "sites": [["Ba", "2a", 0, 0, 0], ["Ba", "4e", 0.2588, 0.0385, 0.7479], ["W", "2d", 0.5, 0, 0.5], ["O", "4e", 0.2006, 0.0383, 0.2911], ["O", "4e", 0.2904, 0.6759, 0.0413], ["O", "4e", 0.3897, 0.2515, 0.0584]], "relaxed_in": "r²SCAN", "starting_structure": "a calculated one from the Alexandria database"}, "values": {"static_permittivity": 27.3, "electronic_permittivity": 4.18, "ionic_permittivity": 23.1, "refractive_index": 2.04, "principal_refractive_indices": [2.031, 2.049, 2.053], "birefringence": 0.022, "reflectance_below_the_gap": 0.118, "electronic_polarisability_Å3_per_formula_unit": 20.8, "static_permittivity_tensor": [[25.6, 0, 1.7], [0, 26.8, 0], [1.7, 0, 29.4]], "electronic_permittivity_tensor": [[4.2, 0, -0.03], [0, 4.2, 0], [-0.03, 0, 4.14]], "born_charges_e": [{"site": "Ba1", "mean": 3.23, "tensor": [[3.19, -0.29, 0.36], [0.05, 3.3, 0.11], [-0.21, 0.18, 3.19]]}, {"site": "Ba2", "mean": 2.73, "tensor": [[2.82, -0.16, -0.12], [-0.18, 2.75, 0.04], [0.03, 0.15, 2.61]]}, {"site": "W", "mean": 7.53, "tensor": [[7.58, -0.18, -0.04], [-0.28, 7.43, -0.17], [-0.2, -0.03, 7.56]]}, {"site": "O1", "mean": -2.71, "tensor": [[-2.11, -0.06, -0.71], [-0.06, -1.76, 0.35], [-0.64, 0.29, -4.26]]}, {"site": "O2", "mean": -2.69, "tensor": [[-3.46, 1.3, 0.32], [1.2, -2.8, -0.16], [0.41, -0.18, -1.83]]}, {"site": "O3", "mean": -2.7, "tensor": [[-2.64, -1.18, 0.36], [-1.23, -3.56, 0.56], [0.4, 0.64, -1.9]]}], "infrared_active_frequencies_cm-1": [58, 60, 63, 77, 82, 85, 92, 111, 112, 115, 123, 124, 141, 147, 148, 198, 211, 218, 223, 248, 268, 283, 295, 304, 328, 330, 394, 488, 492, 499, 508, 517, 547], "permittivity_that_each_adds": [0.23, 1.04, 0.48, 0.99, 0.03, 0.11, 2.31, 0.65, 0.8, 2.75, 3.43, 1.79, 0.38, 0.18, 0.52, 0.0, 0.01, 0.05, 0.05, 0.01, 0.19, 1.8, 1.73, 1.56, 0.11, 0.14, 0.0, 0.26, 0.51, 0.47, 0.12, 0.39, 0.0], "other_optical_frequencies_cm-1": [70, 76, 83, 96, 101, 111, 119, 138, 149, 150, 196, 216, 385, 403, 409, 412, 414, 442, 536, 554, 556, 629, 785, 787], "highest_polar_longitudinal_frequency_cm-1": 666}, "ground_state": {"method": "r²SCAN", "program": "dft", "energy_above_hull_meV_per_atom": 27, "magnetic_order": "none"}, "notes_on_the_results": {"notes": ["The k-mesh may be coarse for the vibrations. It wasn't refined further, since a small error in their forces would change the static permittivity by under 4%.", "Of the 23.1 that the ions add to the mean permittivity, 3.43 comes from the vibration at 123 cm⁻¹ (kinetic energy 55% Ba, 27% O and 18% W), 2.75 from that at 115 cm⁻¹ (48% Ba, 29% O and 23% W) and 2.31 from that at 92 cm⁻¹ (67% Ba, 17% W and 16% O). The lowest vibration that adds 0.1 or more is at 58 cm⁻¹ (57% Ba, 28% W and 16% O), and adds 0.23. The polar vibrations' mean frequency, weighted by what each adds and taken over inverse squares, is 116 cm⁻¹.", "The lowest optical vibration's kinetic energy is 57% Ba, 28% W and 16% O, and the highest one's 100% O.", "The structure's symmetry forbids piezoelectricity.", "The remaining notes are on the crystal's structure and ground state.", "The crystal lies 27 meV per atom above another structure of this formula, one built by analogy with a form of Sr₃WO₆, in space group P1."]}, "run_times": {"this_property": ["r²SCAN DFPT Γ-point phonons, permittivity and Born charges with their ground state (20 atoms, 36 k-points, further k-points of its own for the field's response): 35 s on 16 vCPUs (AMD EPYC)."]}}